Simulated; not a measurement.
{"formula": "SrCO3", "space_group": "Pnma", "property": "the elastic constants, and the bulk, shear and Young's moduli", "method": {"name": "small strains, starting from the crystal as relaxed in revTPSS", "program": "VASP 6.6.1", "run_in": "revTPSS", "as_run": ["VASP strained the relaxed crystal, in revTPSS."], "by_quantity": ["bulk modulus: revTPSS, Hill's mean"], "in_general": "The cell is strained slightly along each independent direction, its atoms are relaxed, and the elastic constants are read from the stresses, in the ground state's own method and magnetic order. The moduli are Hill's means for a dense polycrystal at 0 K. They say how a perfect crystal gives at first, and nothing of when it yields or breaks. Our DFT code, VASP or ABINIT gives the forces and stresses, and our own scripts fit the constants to them. Outside our DFT code they also relax the atoms, and they correct VASP's stress for its cutoff."}, "notes": ["VASP strained the relaxed crystal, in revTPSS."], "structure": {"cell": {"a": 6.03, "b": 5.125, "c": 8.458}, "sites": [["Sr", "4c", 0.244, 0.25, 0.0838], ["C", "4c", 0.0862, 0.25, 0.742], ["O", "4c", 0.0955, 0.25, 0.5892], ["O", "8d", 0.0873, 0.0311, 0.819]], "relaxed_in": "revTPSS", "starting_structure": "a measured one from the Crystallography Open Database"}, "values": {"bulk_modulus_in_GPa": 59, "shear_modulus_in_GPa": 31, "Young's_modulus_in_GPa": 79}, "notes_on_the_results": {"notes": ["Elastic constants in GPa (atoms relaxed under strains of about 1%, x along a and y in the plane of a and b): C₁₁ = 68.0, C₁₂ = 30.6, C₁₃ = 40.3, C₂₂ = 146, C₂₃ = 51.2, C₃₃ = 103, C₄₄ = 36.9, C₅₅ = 33.5, C₆₆ = 26.0.", "A polycrystal, by Hill's mean: bulk modulus 59.0 GPa, shear modulus 31.1 GPa, Young's modulus 79.4 GPa, Poisson's ratio 0.28."]}, "run_times": {"this_calculation": ["The learned potential PET-OMat, finite-difference Hessian to precondition DFT's relaxation, 7 runs (20 atoms): 10 to 12 s each on 4 vCPUs (AMD EPYC), summing to 77 s.", "VASP, revTPSS relaxation in a fixed cell for the elastic constants, 7 runs (20 atoms, 72 k-points): from 4.0 min (2 steps) to 9.2 min (3 steps) on 16 vCPUs (AMD EPYC), summing to 44 min.", "Together these used 12 vCPU-hours."]}}